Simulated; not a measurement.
{"formula": "UPtGa5", "space_group": "P4/mmm", "property": "plasma frequency and Fermi velocity", "method": {"name": "r²SCAN", "program": "The DFT code and BoltzTraP2 26.3.1", "known_error": "In our tests on 28 metals, its plasma frequencies missed the measured ones by 13% in the median and were mostly too high, most of all in the magnets Fe and FeSn, at 1.7 and 2.6 times the measured."}, "notes": ["BoltzTraP2 interpolated the bands from 3864 irreducible k-points. The sums over the Fermi surface are at 300 K, without spin–orbit coupling. The plasma frequency is Drude's, unscreened. All electrons are taken to have one mean free path λ, which isn't calculated. Correlations that make electrons heavier are left out.", "In reality an actinide's 5f bands are much changed by spin–orbit coupling and by correlation, which are left out, so these figures are only a rough guide wherever those bands reach the Fermi level.", "These are the figures of the magnetic order that is given, and can change much with that order.", "The remaining notes are on the crystal's structure and ground state.", "A partly filled 5f shell has several states in r²SCAN, and a calculation can end in one that is up to 0.1 eV per atom above the lowest, with another gap and another ranking of the magnetic orders. In our tests, r²SCAN's volumes for metals with moments on uranium ran from 4% too small to 7% too large.", "DFT can miss strong correlation in the 5f bands of uranium, so the real states at the Fermi level may be quite different.", "r²SCAN can give a metal moments that are too large, or that the real one lacks, and can choose the wrong order."], "caution": "The crystal's structure or ground state is in some doubt; see the notes after the results.", "values": {"plasma_frequency_eV": 3.3, "rms_fermi_velocity_1e5_m_per_s": 4.28, "resistivity_times_mean_free_path_1e-16_ohm_m2": 23.8, "lowest_plasma_frequency_eV": 1.82, "highest_plasma_frequency_eV": 3.83, "resistivity_times_mean_free_path_along_best_axis_1e-16_ohm_m2": 19.4, "resistivity_times_mean_free_path_along_worst_axis_1e-16_ohm_m2": 43.6}, "structure": {"cell": {"a": 4.327, "c": 6.873}, "sites": [["U", "1a", 0, 0, 0], ["Pt", "1b", 0, 0, 0.5], ["Ga", "1c", 0.5, 0.5, 0], ["Ga", "4i", 0, 0.5, 0.297]], "relaxed_in": "r²SCAN", "starting_structure": "a calculated one from the Materials Project"}, "ground_state": {"method": "r²SCAN", "program": "dft", "energy_above_hull_meV_per_atom": 0, "magnetic_order": "antiferromagnetic"}, "notes_on_the_results": {"notes": ["The plasma frequency is 3.83 eV in the ab plane and 1.82 along c, with a root mean square of 3.30. On their own k-mesh, these sums have 0.42 states per eV and atom at the Fermi level.", "The resistivity times λ is 19.4 × 10⁻¹⁶ Ω m² in the ab plane and 43.6 along c, with a harmonic mean of 23.8.", "The remaining notes are on the crystal's structure and ground state.", "The ground state's moments on uranium are the spins alone, without the orbital moments that spin–orbit coupling brings. The real moments on uranium, and their order, may be quite different, and in many such metals they vanish."]}, "run_times": {"this_property": ["r²SCAN single point with band energies, 16 runs (14 atoms, 392 k-points, spin-polarised): from 43 s (bands at 38 k-points) to 3.6 min (bands at 773 k-points) on 16 vCPUs (AMD EPYC), summing to 30 min.", "BoltzTraP2, band interpolation and Boltzmann transport, 5 runs (14 atoms, 12 bands): from 5 s (38 irreducible k-points) to 23 s (1,352 irreducible k-points) on 4 vCPUs (AMD EPYC), summing to 50 s.", "BoltzTraP2, band interpolation and Boltzmann transport (14 atoms, 12 bands, 3,864 irreducible k-points): 2.5 min on 32 vCPUs (AMD EPYC).", "Together these used 9.5 vCPU-hours."]}}